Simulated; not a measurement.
{"formula": "La5C2I9", "space_group": "P-1", "property": "Bader charges", "method": {"name": "r²SCAN+rVV10, with Bader's analysis of the density", "program": "our DFT code", "known_error": "In our tests on over 100 crystals, our DFT code's and VASP's mean charges of an element differed by 0.01 e in the median, and by about 0.3 e at most, in perchlorates, where our DFT code's match a calculation with all the electrons."}, "notes": ["A Bader charge is not an oxidation state: in a salt it's usually smaller, and in an alloy it also counts how the atoms share the space.", "Our own script averages the atoms' charges, and gives any maximum of the density on a bond between two like atoms of a non-metal or metalloid to those atoms.", "The values leave out spin–orbit coupling.", "The remaining notes are on the crystal's structure and ground state.", "The gap of a halide in r²SCAN+rVV10 is typically 25 to 35% too narrow, by our tests."], "values": {"mean_charges_e": {"La": 1.77, "C": -1.33, "I": -0.68}, "mean_basin_volumes_Å3": {"La": 23.4, "C": 14.8, "I": 46.6}}, "structure": {"cell": {"a": 8.065, "b": 10.125, "c": 14.414, "alpha": 79.14, "beta": 80.71, "gamma": 85.02}, "sites": [["La", "2i", 0.0498, 0.4663, 0.3259], ["La", "2i", 0.1593, 0.0335, 0.8029], ["La", "2i", 0.1798, 0.6444, 0.8613], ["La", "2i", 0.2228, 0.1359, 0.2365], ["La", "2i", 0.2391, 0.8403, 0.5794], ["C", "2i", 0.0424, 0.7235, 0.717], ["C", "2i", 0.0938, 0.8461, 0.742], ["I", "2i", 0.0936, 0.1519, 0.0243], ["I", "2i", 0.1166, 0.1611, 0.5035], ["I", "2i", 0.1971, 0.8131, 0.2256], ["I", "2i", 0.2038, 0.4923, 0.0884], ["I", "2i", 0.2543, 0.557, 0.4969], ["I", "2i", 0.2574, 0.3599, 0.7723], ["I", "2i", 0.4258, 0.8502, 0.9271], ["I", "2i", 0.4607, 0.3452, 0.3016], ["I", "2i", 0.4955, 0.0562, 0.6345]], "relaxed_in": "r²SCAN+rVV10", "starting_structure": "a calculated one from the Materials Project"}, "ground_state": {"method": "r²SCAN+rVV10", "program": "our DFT code", "energy_above_hull_meV_per_atom": 0, "magnetic_order": "none"}, "run_times": {"this_property": ["Our DFT code, r²SCAN+rVV10 single point with Bader charges (32 atoms, 40 k-points): 86 s on 16 vCPUs (AMD EPYC)."]}}